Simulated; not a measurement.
{"formula": "Ag2BeSiSe4", "space_group": "I-4", "property": "spin–orbit splittings at the band edges", "method": {"name": "r²SCAN with spin–orbit coupling", "program": "dft", "known_error": "In our tests on 11 semiconductors with no atom heavier than tellurium, r²SCAN's split-off energies were typically 5% under the measured ones (in Carrier and Wei, arXiv:cond-mat/0403409), while its gaps are usually too narrow, and its spin splittings have had only one test against measurement (Sakano et al., arXiv:1205.3005)."}, "notes": ["The bands, and so the gap, were made self-consistent with spin–orbit coupling, with no atom moved.", "Coordinates of k are in the reciprocal axes of the conventional cell.", "The remaining notes are on the crystal's structure and ground state.", "r²SCAN puts Cu's and Ag's filled d levels too high, so such a compound's gap is typically 0.6 to 1.1 eV too narrow, and can close."], "caution": "Some of these results are doubtful; see the notes after them.", "values": {"r²SCAN_gap_without_the_coupling_eV": 1.89, "r²SCAN_gap_with_the_coupling_eV": 1.85, "valence_top_at": "near k = (0.04, 0, 0)", "conduction_bottom_at": "Γ", "valence_spin_splitting_meV": 42, "valence_spin_splitting_coefficient_α_eV_Å": 0.47, "conduction_spin_splitting_meV": 0, "conduction_spin_splitting_coefficient_α_eV_Å": "under 0.05"}, "structure": {"cell": {"a": 5.907, "c": 10.242}, "sites": [["Ag", "2a", 0, 0, 0], ["Ag", "2c", 0, 0.5, 0.25], ["Be", "2b", 0, 0, 0.5], ["Si", "2d", 0, 0.5, 0.75], ["Se", "8g", 0.1946, 0.2483, 0.6218]], "relaxed_in": "r²SCAN", "starting_structure": "a calculated one from the Alexandria database"}, "ground_state": {"method": "r²SCAN", "program": "dft", "energy_above_hull_meV_per_atom": 17, "magnetic_order": "none"}, "notes_on_the_results": {"notes": ["Without the coupling, the valence edge at Γ has three levels within 301 meV. With it, the second pair of levels there lies 253 meV lower than the first, and the third 428 meV lower. The closest fit to one threefold level has a split-off energy of 221 meV. That doesn't count as a value, since levels so far apart may be unrelated, and fit by chance.", "Without the coupling, the conduction edge isn't a threefold level that lies clear of the other bands, so it gets no split-off energy.", "Spins at the valence edge: the band's two branches lie 42 meV apart. The edge lies 0.044 Å⁻¹ from Γ, where time reversal makes them meet, and 11 meV higher than the band there. Near Γ they part by 2αk, with a linear coefficient α of 0.47 eV Å across [0 0 1] and next to nothing along it. The spins turn the opposite way to k as k goes round the point, in Dresselhaus's pattern. Their component along any one axis makes up at most 50% of their squared length, with each direction of k weighted by its splitting squared.", "Spins at the conduction edge: the band's two branches lie within 1 meV of each other. Near Γ they have no splitting that is linear in k, or one with a coefficient under 0.05 eV Å."]}, "run_times": {"this_property": ["r²SCAN+SOC single point with band energies (8 atoms, 4×4×4 k-mesh, with a search for the band edges): 82 s on 16 vCPUs (AMD EPYC)."]}}